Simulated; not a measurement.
{"formula": "Hf5Fe4Ir", "space_group": "P4/mmm", "property": "magnetic ground state among collinear orders", "method": {"name": "r²SCAN", "program": "dft", "known_error": "On metals of V to Ni other than oxides and halides in our tests, it told rightly whether a magnet has a net moment or is an antiferromagnet in 82 of 96, made strong magnets' net moments 14% too large on average, and gave moments to 13 of 22 that have no magnetic order. Its competing phases and elements may have used any of our builds. Put on one zero, their energies agreed within 0.13 meV per atom in nine of ten, but about one magnetic run in fifty ended in another state."}, "notes": ["The moments are spins alone, and a site's is that within a sphere whose radius is about 0.4 of its atom's shortest bond.", "A label such as Fe1 counts that element's sites, in the structure's order.", "The values with spin–orbit coupling rest on a further run, with no atom moved and the spins started along c. All the others leave it out.", "r²SCAN puts the magnetic metals Cr, Fe and Co too low in energy beside many of their compounds, so one that has been made can seem unstable, most of all where that element is among its competing phases.", "Plain r²SCAN's moments in the antiferromagnetic metals that we tested were about right where the measured ones are large, but 1 to 2 μB too high where those are about 2 μB or less. Plain r²SCAN also gives moments, small or large, to many metals that have no magnetic order."], "caution": "Some of these results are doubtful; see the notes after them.", "structure": {"cell": {"a": 3.154, "c": 15.979}, "sites": [["Hf", "1a", 0, 0, 0], ["Hf", "2g", 0, 0, 0.1961], ["Hf", "2g", 0, 0, 0.3924], ["Fe", "2h", 0.5, 0.5, 0.0989], ["Fe", "2h", 0.5, 0.5, 0.2983], ["Ir", "1d", 0.5, 0.5, 0.5]], "relaxed_in": "r²SCAN", "starting_structure": "a calculated one from the Alexandria database"}, "values": {"magnetic_order": "antiferromagnetic", "kind_of_order_is_decided_in_this_method": true, "net_moment_μB_per_formula_unit": 0.0, "site_moments_μB": {"Fe1": [1.17, -1.17], "Fe2": [1.23, -1.23], "Ir": [0.19, -0.19]}, "with_spin_orbit": {"sizes_of_spin_moments_μB": {"Fe": 1.18, "Ir": 0.2}}, "without_it_on_the_same_k_points": {"sizes_of_spin_moments_μB": {"Fe": 1.19, "Ir": 0.21}}, "list_of_orders": [{"order": "the ground state's order (spins opposed in 2/5 of the Fe1–Fe1 pairs at 3.15 Å, none of the Fe1–Fe2 pairs at 3.18 Å and none of the Fe2–Fe2 pairs at 6.45 Å)", "energy_meV_per_magnetic_atom": -17.1}, {"order": "spins opposed in 1/5 of the Fe1–Fe1 pairs at 3.15 Å, all of the Fe1–Fe2 pairs at 3.18 Å and none of the Fe2–Fe2 pairs at 6.45 Å", "energy_meV_per_magnetic_atom": -5.6}, {"order": "spins opposed in 2/5 of the Fe1–Fe1 pairs at 3.15 Å, none of the Fe1–Fe2 pairs at 3.18 Å and all of the Fe2–Fe2 pairs at 6.45 Å", "energy_meV_per_magnetic_atom": -3.0}, {"order": "parallel spins", "energy_meV_per_magnetic_atom": 0}, {"order": "spins opposed in all of the Fe1–Fe1 pairs at 3.15 Å, none of the Fe1–Fe2 pairs at 3.18 Å and none of the Fe2–Fe2 pairs at 6.45 Å (0.4 to 1.0 μB on Fe)", "energy_meV_per_magnetic_atom": 47}]}, "ground_state": {"method": "r²SCAN", "program": "dft", "energy_above_hull_meV_per_atom": 77}, "notes_on_the_results": {"notes": ["By their coarse meshes of k-points, the list's energies can be several meV off.", "Spins are opposed in half of the Fe2–Fe2 pairs at 3.15 Å and in 2/5 of the Fe1–Fe1 pairs at 3.16 Å. The spins form alternating (100) layers, 3.2 Å apart.", "This is the lowest state found from 33 collinear starts. The list's distances and energies, per Fe, are from rougher runs with fewer k-points, on the structure relaxed from parallel spins. With the two compared states relaxed and with the full k-points, this state lies 22 meV per Fe below parallel spins. The list leaves out further states, from −2.8 up.", "In its magnetic order, a distortion strains the crystal by up to 0.8%, which is averaged out in the structure that is given."]}}